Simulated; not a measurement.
{"formula": "TlFe2SnCl8", "space_group": "P1", "property": "effective masses", "method": {"name": "r²SCAN+U+rVV10 without spin–orbit coupling or phonons, as the bare bands' conductivity masses, averaged over each edge's carriers at 300 K", "program": "The DFT code and BoltzTraP2 26.3.1"}, "notes": ["A carrier's mass is the harmonic mean over directions.", "The distance to the next band is the least at one k-point, among the states within 0.1 eV of the edge.", "The moments are held in their order, which a real crystal may have lost at 300 K. Another order, even of nearly the same energy, can halve or double a heavy mass.", "Values are capped at 50 mₑ. A heavier mass is only rough, and the interpolation's noise can make it far too light.", "These masses can depend strongly on the U, and with the same U two codes differed by a quarter in one of our tests. Real carriers in such a crystal may hop as small polarons, which are left out.", "The remaining notes are on the crystal's structure and ground state.", "In our tests on five chlorides and bromides, the gap in r²SCAN with a U was up to 1.5 eV too narrow.", "r²SCAN+U+rVV10 can choose the wrong magnetic order, or give one to a crystal that really has none.", "With a U, an order of the d orbitals can distort a crystal far more than it really does."], "caution": "Some of these results are doubtful; see the notes after them.", "values": {"electron_mass_mₑ": "over 50", "electron_masses_by_direction_mₑ": {"at 4° from [1−11]": 48, "at 15° from [1−1−1]": "over 50", "at 9° from [110]": "over 50"}, "electron_density_of_states_mass_mₑ": 21, "effective_density_of_conduction_states_at_300_K_per_cm3": 2.5e+21, "distance_to_the_next_conduction_band_of_its_spin_eV": 0.01, "hole_mass_mₑ": 9.5, "hole_masses_by_direction_mₑ": {"at 7° from c": 5.4, "at 13° from the normal to the ac plane": 10, "at 20° from a": 34}, "hole_density_of_states_mass_mₑ": 5.8, "effective_density_of_valence_states_at_300_K_per_cm3": 3.5e+20, "distance_to_the_next_valence_band_of_its_spin_eV": 0.5}, "structure": {"cell": {"a": 6.654, "b": 6.719, "c": 8.648, "alpha": 87.76, "beta": 76.44, "gamma": 64.89}, "sites": [["Tl", "1a", 0, 0, 0], ["Fe", "1a", 0.5625, 0.7358, 0.2087], ["Fe", "1a", 0.655, 0.079, 0.6017], ["Sn", "1a", 0.0035, 0.4179, 0.5246], ["Cl", "1a", 0.2741, 0.2137, 0.7319], ["Cl", "1a", 0.3128, 0.607, 0.2044], ["Cl", "1a", 0.4521, 0.0592, 0.1065], ["Cl", "1a", 0.5724, 0.7716, 0.4659], ["Cl", "1a", 0.7091, 0.3608, 0.7486], ["Cl", "1a", 0.8139, 0.165, 0.3601], ["Cl", "1a", 0.9097, 0.5256, 0.0747], ["Cl", "1a", 0.9363, 0.7749, 0.6895]], "relaxed_in": "r²SCAN+U+rVV10 (U = 2.5 eV on Fe)", "starting_structure": "a calculated one from the Alexandria database"}, "ground_state": {"method": "r²SCAN+U+rVV10", "program": "dft", "energy_above_hull_meV_per_atom": 108, "magnetic_order": "antiferromagnetic"}, "notes_on_the_results": {"notes": ["Electrons: 48.1 mₑ at 4° from [1−11], 210 at 15° from [1−1−1] and 1900 at 9° from [110], with a harmonic mean of 110. Their density-of-states mass, with all bands and valleys, is 21.3 mₑ. At the edge's own wavevector, the next band of its spin lies 0.04 eV higher. Among the states within 0.1 eV of the edge, that vertical distance falls to about 0.01 eV.", "The magnetic cell is twice as large as the crystal's primitive cell. That folds the bands, so the next band can be the same one, brought from another wavevector.", "The remaining notes are on the crystal's structure and ground state.", "The crystal's relaxation moved far from the starting structure.", "The crystal's relaxation began in space group C2/m with 12 atoms in the primitive cell, and didn't keep that symmetry."], "on_the_method": {"known_error": "We have no test on magnets or on bands as narrow as its electrons' and holes', whose masses depend strongly on the functional and the U, and whose real carriers often hop as small polarons."}}, "run_times": {"this_property": ["r²SCAN+U+rVV10 single point with band energies, 5 runs (24 atoms, 64 k-points, spin-polarised): from 94 s (bands at 1 k-point) to 17 min (bands at 320 k-points) on 16 vCPUs (Intel Xeon), summing to 36 min.", "BoltzTraP2, band interpolation and Boltzmann transport (24 atoms, 12 bands, 170 irreducible k-points): 4 s on 4 vCPUs (AMD EPYC).", "Together these used 9.5 vCPU-hours."]}}